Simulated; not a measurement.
{"material": "amorphous Si₅₀Ta₄₄Ti₆ oxynitride with 10% N", "family": "silicate, aluminate and oxynitride glasses", "design": {"Al": 0, "Mg": 0, "Sr": 0, "La": 0, "Y": 0, "Sc": 0, "Ta": 44, "Ti": 6, "nitrogen": 10}, "nominal_atomic_percent": {"Si": 16.05, "Ta": 14.13, "Ti": 1.93, "O": 61.1, "N": 6.79}, "method": "A learned potential (a NEP fitted to r²SCAN) cooled 16 melts of about 402 atoms from 3662 K at 7 K/ps in LAMMPS. Anions were kept from pairing in the melts, and any percentage of N in the name is of the anions. The densities and neighbours are the potential's, at 300 K, over the 16 that stayed amorphous. The mean coordination counts the anions around a cation, which lie within 2.1 Å of Si, 2.6 Å of Ta and 2.55 Å of Ti, or 0.1 Å more for nitrogen. The neighbours are counted in the same way. The rest are means over small cells, which the potential quenched faster. r²SCAN in the DFT code relaxed the atoms without spin, in a cell whose volume the potential had set, and HSE06 was run on the result. A gap lies between a cell's highest filled and lowest empty levels at Γ, so tail and defect states count. The formation energy is from the elements' crystals and O₂ and N₂ molecules, with no correction. The quench is many orders of magnitude faster than any real melt's, and the glass has no hydrogen or pores, so a deposited film may be denser or lighter. This composition may crystallise, unmix or lose nitrogen when it is really melted.", "check_against_measurements": {"summary": "This method's density was compared with 56 measurements on bulk silicate, aluminate and oxynitride glasses, of which 23 were new after the potential's last refit. It was 4% low on average and 11% low at worst, in the only glass with Ta, and a change between two glasses was off by 3.7% (root mean square). Only one glass had Ti, and every one with nitrogen also had Mg, Sr, Sc, Y or La. The number density is the same quantity over the known mean mass, so it has the same errors. No deposited film was compared, and nor was any gap, formation energy or coordination number.", "properties": {"density": {"bar": "met", "least_change_taken_as_resolved": "8%"}, "number density": {"bar": "met", "least_change_taken_as_resolved": "8%"}}}, "density_g_per_cm3": {"mean": 4.481, "standard_error": 0.024}, "atoms_per_nm3": {"mean": 64.668, "standard_error": 0.318}, "mean_coordination": {"mean": 4.548, "standard_error": 0.01}, "formation_energy_ev_per_atom": {"mean": -2.721, "standard_error": 0.012}, "r2scan_gap_ev": {"mean": 3.364, "standard_error": 0.074}, "hse06_gap_ev": {"mean": 4.384, "standard_error": 0.065}, "each_glass_density_g_per_cm3": [4.465, 4.422, 4.381, 4.554, 4.49, 4.554, 4.523, 4.6, 4.609, 4.288, 4.416, 4.321, 4.528, 4.471, 4.53, 4.546], "neighbours": {"Si": {"O": {"number": 3.605, "distance_angstrom": 1.628}, "N": {"number": 0.395, "distance_angstrom": 1.717}}, "Ta": {"O": {"number": 4.388, "distance_angstrom": 1.967}, "N": {"number": 0.775, "distance_angstrom": 1.999}}, "Ti": {"O": {"number": 3.863, "distance_angstrom": 1.898}, "N": {"number": 0.742, "distance_angstrom": 1.982}}}, "small_cells": {"asked": 6, "relaxed": 6, "with_hse06": 6, "whose_relaxation_ended_early": 0, "with_crystalline_order": 0}, "run_times": ["a learned potential's quench at 7 K/ps in LAMMPS, 4 melts to a run, 4 runs (399 to 402 atoms): 2,807 to 2,983 s each on 4 vCPUs (AMD EPYC).", "a learned potential's quench of 6 small cells in LAMMPS (78 atoms): 239 s on 4 vCPUs (AMD EPYC).", "r²SCAN relaxation, 6 runs (78 to 81 atoms): 28 to 103 s each on 16 vCPUs (AMD EPYC, Intel Xeon).", "r²SCAN single point, 6 runs (78 to 81 atoms): 6 to 8 s each on 16 vCPUs (AMD EPYC, Intel Xeon).", "HSE06 single point, 6 runs (78 to 81 atoms): 15 to 23 s each on 16 vCPUs (AMD EPYC, Intel Xeon)."]}